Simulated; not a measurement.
{"formula": "CaGa2O4", "space_group": "P2_1/c", "property": "surface energy and band edges", "of": {"face": "(0 0 1)", "termination": "2 O, with O at 0.20 Å, O at 0.43 Å, CaGa at 0.77 Å, CaGa at 0.91 Å, Ga at 1.04 Å, Ga at 1.13 Å, O at 1.54 Å, O at 1.73 Å, 2 O at 1.83 Å, 2 O at 2.73 Å, O at 2.83 Å, O at 3.02 Å, Ga at 3.43 Å, Ga at 3.52 Å, CaGa at 3.65 Å and Ga at 3.75 Å beneath it as cut"}, "method": {"name": "r²SCAN on a slab, with HSE06 for the band edges that are marked so", "program": "dft", "known_error": "In our tests on ten faces, ionisation energies were on average 0.4 eV off in HSE06 and 0.8 in r²SCAN, and up to 1.1 and 1.7 too low (MgO), and seven faces' affinities 0.3 and 0.4 eV off on average, and up to 0.9 and 1.2; the surface energy is untested."}, "notes": ["The cut parts groups that share a corner in the crystal, and leaves the bridging O on only one of them. Such a face may bond again in a way that wasn't found, and lie much lower.", "The band edges are the crystal's own, and leave out the face's states in the gap.", "The slab is bare and stoichiometric. A learned potential (PET-OMat) chose its cut and starting positions, from which r²SCAN relaxed it, with its middle held. A reconstruction may have been missed.", "The remaining notes are on the crystal's structure and ground state.", "The gap in r²SCAN is typically 20 to 30% too narrow, by our tests."], "caution": "Some of these results are doubtful; see the notes after them.", "values": {"surface_energy_J_per_m2": 1.5, "ionisation_energy_eV": 7.21, "electron_affinity_eV": 3.42, "ionisation_energy_hse06_eV": 7.97, "electron_affinity_hse06_eV": 3.09, "gap_at_face_eV": 1.98, "filled_surface_states_above_valence_top_eV": 1.53, "empty_surface_states_below_conduction_bottom_eV": 0.28, "tensile_surface_stress_averaged_over_directions_N_per_m": -0.7, "outer_atoms_move_out_from_slab_middle_A": {"O": -0.15}}, "structure": {"cell": {"a": 7.967, "b": 8.807, "c": 10.588, "beta": 94.86}, "sites": [["Ca", "4e", -0.0009, 0.2127, 0.1297], ["Ca", "4e", 0.4615, 0.236, 0.1468], ["Ga", "4e", 0.1749, 0.554, 0.1392], ["Ga", "4e", 0.2356, 0.059, 0.3698], ["Ga", "4e", 0.2898, 0.6096, 0.6177], ["Ga", "4e", 0.3011, 0.0951, 0.8907], ["O", "4e", 0.029, 0.5285, 0.825], ["O", "4e", 0.1362, 0.7426, 0.0702], ["O", "4e", 0.2085, 0.0703, 0.044], ["O", "4e", 0.2317, 0.2454, 0.2856], ["O", "4e", 0.2753, 0.0848, 0.5411], ["O", "4e", 0.2752, 0.587, 0.303], ["O", "4e", 0.3723, 0.5633, 0.7819], ["O", "4e", 0.4871, 0.6639, 0.5525]], "relaxed_in": "r²SCAN", "starting_structure": "a measured one from the Crystallography Open Database", "slab": {"atoms": 112, "thickness_A": 21.1, "surface_cell": {"a": 7.97, "b": 8.81, "gamma": 90.0}}}, "ground_state": {"method": "r²SCAN", "program": "dft", "energy_above_hull_meV_per_atom": 1, "magnetic_order": "none"}, "notes_on_the_results": {"notes": ["The surface stress isn't converged with thickness: a thinner slab gives -0.4 N/m.", "The cut breaks 8.6 Ca–O (2.39 to 2.96 Å) and 5.7 Ga–O (1.85 to 1.87 Å) bonds per nm², besides 2.9 Ca–O (3.11 Å) contacts, for the two new faces together.", "Another cut of this face gives 1.47 J/m²."]}, "run_times": {"this_property": ["The learned potential PET-OMat, first guess at the structure, which DFT may not use (56 atoms): 16 s on 4 vCPUs (AMD EPYC).", "The learned potential PET-OMat, screening and relaxations of candidate slabs, 4 runs: from 2.5 min (at most 128 atoms, 1 face) to 17 min (at most 200 atoms, 5 faces) on 16 vCPUs, summing to 35 min.", "r²SCAN relaxation in a fixed cell, 10 runs (cell with vacuum): from 33 s (56 atoms, 6 k-points, 6 steps) to 5.3 min (168 atoms, 6 k-points, 9 steps) on 16 vCPUs, summing to 21 min.", "r²SCAN single point (112 atoms, 6 k-points, cell with vacuum): 4 s on one H100 GPU.", "r²SCAN single point, 2 runs (56 atoms): 49 s (24 k-points) and 74 s (4 k-points, cell with vacuum) on 4 vCPUs.", "r²SCAN single point, 15 runs: from 13 s (56 atoms, 18 k-points) to 2.6 min (112 atoms, 9 k-points, cell with vacuum) on 16 vCPUs, summing to 17 min.", "r²SCAN single point with band energies, 6 runs: from 9 s (56 atoms, 12 k-points, bands at 1 k-point) to 6.0 min (168 atoms, 6 k-points, bands at 14 k-points, cell with vacuum) on 16 vCPUs (Intel Xeon), summing to 23 min.", "r²SCAN single point with band energies (56 atoms, 8 k-points, bands at 1 k-point): 27 s on 4 vCPUs (Intel Xeon).", "HSE06 single point (56 atoms, 8 k-points): 26 s on 32 vCPUs (AMD EPYC).", "HSE06 single point, 4 runs (4 k-points, cell with vacuum): from 81 s (56 atoms) to 5.7 min (112 atoms) on 16 vCPUs (Intel Xeon), summing to 14 min.", "Together these used 30 vCPU-hours and 4 s of an H100.", "These runs were for 5 cuts of its faces together."]}}